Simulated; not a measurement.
{"material": "amorphous BeO on monolayer WS₂", "family": "amorphous insulators on monolayer channels", "design": {"channel": "WS2", "host": "Be", "guest": null, "share": 0.5, "nitrogen": 0}, "what": "one periodic stack of amorphous BeO and monolayer WS₂, with two interfaces", "formula": "Be84W12H8O88S24", "method": "A stack is periodic, with one perfect trigonal prismatic sheet of 12 formula units between the two faces of a film of the insulator. The film was melted and quenched alone by the learned potential PET-MAD, with every mass set to 25 u, and four hydrogens on each face, which extra anions balance (two H₂O in an oxide). Restraints kept it within 21 Å, the anions apart, and each hydrogen on an anion near its face. That potential, with D3's dispersion, laid the sheet on the film and set the stack's height. Then r²SCAN+rVV10 relaxed its atoms for up to about eight steps at Γ, and r²SCAN at one other k-point lined up the sheet and the film's middle by the potentials at their atoms. The insulator's edges are medians over 6 cells of the glass alone, which PET-MAD quenched and r²SCAN relaxed. They are from PBE0 with 1/ε∞ of exact exchange, in one snapshot of PET-MAD's zero-point and 300 K vibrations. The sheet is cut from the 2H crystal, as r²SCAN+rVV10 relaxes that. Its edges are the free sheet's in HSE06, each moved as spin–orbit coupling moves r²SCAN's. The code is our DFT code, but for the crystal, the spin–orbit shifts and the glass's ε∞, which are VASP's.", "check_against_measurements": {"summary": "This method failed its check, against 20 barriers for holes by photoemission on MoS₂ and WS₂ of one or more layers. A change of insulator was 1.31 eV off (root mean square), where 0.5 was allowed and predicting no change gives 1.28. The values were 1.0 eV off, and the worst, one each of TiO₂ and ZnO, 2.5 eV. Three changes of channel on silica were 0.95 eV off, against 0.57. Six conduction edges by internal photoemission were from 0.4 eV too low to 1.4 eV too high. These figures are from before hydrogen was tethered to the anions in the melt. The channel's gap, which the barrier for electrons subtracts, is unchecked, as are the density, the permittivity and the bonds.", "properties": {}}, "caveats": ["The barriers rest on the dipoles of the film's faces, which the potential and the assumed amount of hydrogen set, and the standard errors leave that out. The potential feels no long-range field, and nothing keeps a film unpolarised. So a stack's barriers are for the film's middle, between faces whose own can differ by 2 eV. An insulator that is grown on a sheet may meet it quite differently, and its screening of the sheet's gap isn't included.", "A stack has a gap if r²SCAN gives it over 0.3 eV at its one k-point. The others are averaged in, and the mean is unsound if they are the majority.", "By our own rule, a cell is partly crystallised if its cations' strongest Bragg peak is over half a perfect crystal's. Glassy ones have 0.15 to 0.4 of it, and some lie between.", "The hybrid's gaps of these glasses can miss those of real films by about 2 eV either way. Silica's is 9.9 eV against a measured 8.9 (Afanas'ev and Stesmans, 2000).", "The quick quench leaves defects in some films, such as molecules of water, or silicon with under four anions."], "this_stack": {"electron_barrier_ev": 3.854, "hole_barrier_ev": 2.391, "r2scan_gap_at_one_k_point_ev": 2.377}, "mean_of_all_stacks": {"electron_barrier_ev": 3.694, "hole_barrier_ev": 2.551, "percent_with_a_gap": 100.0}, "partly_crystallised": false, "strongest_bragg_peak_of_the_cations": 0.139, "closest_pair_across_without_hydrogen": {"atoms": "S–O", "angstrom": 3.15}, "hydrogens_on_no_anion": 0, "oxygens_with_two_or_more_hydrogens": 0, "quench_ps": 15.3, "structure_from_learned_potential": {"lattice_angstrom": [[10.97, 0.0, 0.0], [-5.485, 9.5, 0.0], [0.0, 0.0, 23.379]], "sites_fractional": [["W", 0.1709, 0.6855, 0.0604], ["S", 0.8383, 0.3522, 0.9959], ["S", 0.8372, 0.3534, 0.1281], ["W", 0.3384, 0.0196, 0.0612], ["S", 0.0059, 0.6869, 0.9929], ["S", 0.0046, 0.6861, 0.1274], ["W", 0.1711, 0.1862, 0.0614], ["S", 0.8398, 0.8551, 0.9931], ["S", 0.8367, 0.8506, 0.1268], ["W", 0.3375, 0.5189, 0.0598], ["S", 0.0051, 0.1871, 0.9948], ["S", 0.004, 0.1852, 0.1288], ["W", 0.505, 0.8527, 0.0596], ["S", 0.1695, 0.5179, 0.9936], ["S", 0.1727, 0.5207, 0.1279], ["W", 0.5029, 0.3511, 0.0601], ["S", 0.172, 0.0202, 0.9943], ["S", 0.1706, 0.0184, 0.1279], ["W", 0.6713, 0.6873, 0.0584], ["S", 0.336, 0.3512, 0.9935], ["S", 0.339, 0.3544, 0.1275], ["W", 0.8378, 0.0194, 0.061], ["S", 0.5031, 0.6854, 0.992], ["S", 0.5059, 0.6861, 0.1251], ["W", 0.6704, 0.1848, 0.0614], ["S", 0.3376, 0.8532, 0.9935], ["S", 0.3385, 0.8516, 0.1272], ["W", 0.8404, 0.5205, 0.06], ["S", 0.5041, 0.1851, 0.9945], ["S", 0.5048, 0.1872, 0.1283], ["W", 0.0046, 0.8521, 0.0603], ["S", 0.6712, 0.5179, 0.9927], ["S", 0.6724, 0.5211, 0.1235], ["W", 0.0051, 0.3525, 0.062], ["S", 0.6728, 0.0207, 0.9934], ["S", 0.6702, 0.0175, 0.1278], ["Be", 0.8588, 0.0786, 0.6592], ["O", 0.8466, 0.4557, 0.2593], ["O", 0.6459, 0.3099, 0.8018], ["Be", 0.7777, 0.8988, 0.3468], ["O", 0.5866, 0.8942, 0.5485], ["Be", 0.7823, 0.5685, 0.6981], ["O", 0.965, 0.633, 0.4464], ["Be", 0.0871, 0.0918, 0.6545], ["Be", 0.3524, 0.853, 0.6488], ["Be", 0.2156, 0.457, 0.826], ["Be", 0.5117, 0.7384, 0.3126], ["O", 0.4093, 0.3617, 0.5968], ["O", 0.1941, 0.7944, 0.6277], ["Be", 0.4698, 0.2013, 0.8285], ["Be", 0.5805, 0.9493, 0.4464], ["Be", 0.8511, 0.8276, 0.4456], ["Be", 0.0574, 0.6562, 0.6678], ["O", 0.1808, 0.5066, 0.3022], ["O", 0.8424, 0.8353, 0.7123], ["O", 0.3888, 0.3854, 0.4933], ["O", 0.3524, 0.1409, 0.2803], ["O", 0.3086, 0.964, 0.3631], ["Be", 0.0819, 0.6635, 0.4028], ["O", 0.5432, 0.1322, 0.8705], ["O", 0.6209, 0.5674, 0.567], ["Be", 0.9681, 0.4497, 0.8222], ["O", 0.2442, 0.4678, 0.7046], ["Be", 0.4336, 0.6483, 0.7915], ["O", 0.8832, 0.0889, 0.7254], ["Be", 0.193, 0.9931, 0.5244], ["Be", 0.3781, 0.2577, 0.5381], ["O", 0.9182, 0.799, 0.8664], ["O", 0.378, 0.5289, 0.8342], ["Be", 0.7899, 0.305, 0.2902], ["O", 0.2431, 0.0274, 0.4606], ["O", 0.627, 0.7683, 0.6392], ["Be", 0.5942, 0.1894, 0.4683], ["Be", 0.2719, 0.3477, 0.7329], ["Be", 0.6613, 0.3147, 0.548], ["O", 0.9062, 0.3731, 0.3449], ["O", 0.1781, 0.4319, 0.4867], ["O", 0.1122, 0.6216, 0.7284], ["Be", 0.5094, 0.1602, 0.6421], ["Be", 0.2355, 0.5134, 0.5454], ["Be", 0.6746, 0.2983, 0.7371], ["O", 0.6448, 0.8864, 0.3185], ["Be", 0.9859, 0.7122, 0.8361], ["Be", 0.6547, 0.3818, 0.3734], ["O", 0.7494, 0.1122, 0.8081], ["O", 0.4845, 0.7872, 0.4518], ["O", 0.399, 0.6025, 0.5445], ["O", 0.0919, 0.9591, 0.6693], ["O", 0.7755, 0.886, 0.8013], ["O", 0.7192, 0.0459, 0.6325], ["O", 0.6119, 0.4949, 0.2467], ["Be", 0.5606, 0.5278, 0.7342], ["Be", 0.8572, 0.4762, 0.4696], ["Be", 0.9185, 0.5391, 0.3173], ["Be", 0.0306, 0.3085, 0.4658], ["Be", 0.4751, 0.505, 0.3784], ["O", 0.0554, 0.0056, 0.7938], ["Be", 0.8634, 0.1585, 0.8582], ["Be", 0.9591, 0.4635, 0.7148], ["O", 0.2481, 0.1235, 0.5643], ["O", 0.7859, 0.7866, 0.3858], ["O", 0.0726, 0.6566, 0.3368], ["O", 0.1284, 0.5294, 0.8334], ["Be", 0.0492, 0.149, 0.3568], ["Be", 0.3503, 0.0018, 0.4274], ["Be", 0.5033, 0.1506, 0.2935], ["O", 0.9544, 0.4039, 0.459], ["Be", 0.7259, 0.7434, 0.7601], ["O", 0.6287, 0.5305, 0.6692], ["O", 0.7138, 0.3221, 0.4243], ["O", 0.5831, 0.9228, 0.7274], ["O", 0.3575, 0.1246, 0.6639], ["Be", 0.2592, 0.0613, 0.3374], ["Be", 0.785, 0.1347, 0.5033], ["O", 0.4841, 0.0026, 0.6207], ["Be", 0.9103, 0.964, 0.7511], ["O", 0.0652, 0.261, 0.2998], ["Be", 0.1468, 0.7405, 0.5661], ["O", 0.3458, 0.0891, 0.7886], ["O", 0.9608, 0.1, 0.8631], ["Be", 0.6398, 0.6431, 0.6257], ["O", 0.7154, 0.5923, 0.7679], ["Be", 0.7092, 0.4517, 0.2806], ["Be", 0.2303, 0.9538, 0.6645], ["Be", 0.2087, 0.6445, 0.3279], ["Be", 0.568, 0.4191, 0.6174], ["Be", 0.9534, 0.8232, 0.6798], ["O", 0.373, 0.7528, 0.3412], ["O", 0.4766, 0.663, 0.2506], ["O", 0.5268, 0.4009, 0.3978], ["O", 0.9439, 0.1909, 0.5158], ["O", 0.5811, 0.1592, 0.7062], ["Be", 0.4087, 0.8421, 0.7354], ["Be", 0.3798, 0.3895, 0.8158], ["Be", 0.5375, 0.7631, 0.6931], ["Be", 0.06, 0.4786, 0.5964], ["O", 0.1312, 0.3801, 0.5932], ["O", 0.63, 0.2891, 0.3117], ["Be", 0.4021, 0.0834, 0.7271], ["O", 0.3514, 0.3947, 0.2787], ["Be", 0.7657, 0.4876, 0.7903], ["Be", 0.3125, 0.4501, 0.4601], ["Be", 0.1266, 0.0384, 0.4275], ["Be", 0.6878, 0.2116, 0.8377], ["Be", 0.9747, 0.7377, 0.4923], ["Be", 0.4885, 0.3518, 0.4587], ["O", 0.4202, 0.3016, 0.8587], ["O", 0.3675, 0.533, 0.4062], ["Be", 0.3968, 0.9068, 0.3336], ["Be", 0.7431, 0.5905, 0.5279], ["Be", 0.6474, 0.0162, 0.2919], ["O", 0.9398, 0.3535, 0.7635], ["O", 0.5026, 0.0381, 0.4422], ["O", 0.5046, 0.0123, 0.2905], ["Be", 0.1148, 0.5382, 0.4749], ["Be", 0.0209, 0.2174, 0.5728], ["O", 0.8294, 0.7303, 0.497], ["O", 0.3447, 0.7221, 0.7804], ["O", 0.6042, 0.3003, 0.6094], ["O", 0.9764, 0.9803, 0.4526], ["Be", 0.3092, 0.2149, 0.6278], ["O", 0.678, 0.1731, 0.5296], ["O", 0.7973, 0.4437, 0.7218], ["Be", 0.7071, 0.9716, 0.7732], ["O", 0.3816, 0.7372, 0.6754], ["O", 0.0157, 0.2176, 0.4119], ["Be", 0.2136, 0.3909, 0.2882], ["O", 0.4254, 0.3915, 0.7517], ["O", 0.1029, 0.8274, 0.5305], ["Be", 0.1787, 0.6776, 0.7948], ["Be", 0.0415, 0.3835, 0.323], ["Be", 0.195, 0.3736, 0.6529], ["O", 0.9097, 0.0275, 0.328], ["O", 0.1892, 0.3031, 0.8007], ["Be", 0.6559, 0.8923, 0.604], ["Be", 0.4543, 0.4936, 0.551], ["O", 0.9753, 0.1021, 0.6183], ["O", 0.1671, 0.1064, 0.3672], ["O", 0.1343, 0.5922, 0.5466], ["Be", 0.5961, 0.0351, 0.5719], ["Be", 0.2529, 0.6131, 0.7127], ["Be", 0.8552, 0.3341, 0.4061], ["Be", 0.7185, 0.6466, 0.3548], ["Be", 0.6015, 0.0358, 0.6773], ["O", 0.2042, 0.6498, 0.4283], ["Be", 0.4873, 0.7545, 0.5157], ["O", 0.2057, 0.2418, 0.6716], ["Be", 0.9073, 0.1385, 0.291], ["O", 0.7817, 0.1566, 0.2752], ["O", 0.7753, 0.4689, 0.5243], ["Be", 0.0884, 0.1531, 0.82], ["O", 0.7482, 0.0387, 0.4503], ["Be", 0.8716, 0.2009, 0.7605], ["O", 0.3311, 0.9203, 0.7112], ["Be", 0.1897, 0.9615, 0.7971], ["Be", 0.9144, 0.0817, 0.4487], ["O", 0.854, 0.2955, 0.8724], ["O", 0.1374, 0.8035, 0.8138], ["Be", 0.9164, 0.937, 0.8413], ["Be", 0.3606, 0.6813, 0.4109], ["O", 0.5515, 0.6755, 0.7452], ["Be", 0.5039, 0.5385, 0.2714], ["O", 0.567, 0.6136, 0.3325], ["O", 0.9255, 0.6779, 0.669], ["O", 0.7703, 0.539, 0.3431], ["O", 0.9937, 0.4891, 0.6476], ["O", 0.5141, 0.26, 0.5014], ["O", 0.9007, 0.5498, 0.8288], ["H", 0.3135, 0.0943, 0.2444], ["H", 0.353, 0.3069, 0.2769], ["H", 0.6323, 0.5057, 0.2063], ["H", 0.4053, 0.6537, 0.2246], ["H", 0.4941, 0.0382, 0.885], ["H", 0.4632, 0.3467, 0.894], ["H", 0.8348, 0.7364, 0.8874], ["H", 0.8635, 0.3348, 0.9105]]}, "structure_after_r2scan": {"lattice_angstrom": [[10.97, 0.0, 0.0], [-5.485, 9.5, 0.0], [0.0, 0.0, 23.379]], "sites_fractional": [["W", 0.2541, 0.7788, 0.0593], ["S", 0.9223, 0.4471, 0.9927], ["S", 0.9218, 0.4456, 0.1264], ["W", 0.4214, 0.1125, 0.0589], ["S", 0.0879, 0.7789, 0.9919], ["S", 0.088, 0.7791, 0.1267], ["W", 0.254, 0.2786, 0.0588], ["S", 0.9213, 0.946, 0.9922], ["S", 0.9212, 0.946, 0.1265], ["W", 0.4215, 0.613, 0.0588], ["S", 0.0878, 0.2792, 0.9916], ["S", 0.0881, 0.2791, 0.1264], ["W", 0.5876, 0.9453, 0.059], ["S", 0.2546, 0.6127, 0.9917], ["S", 0.2546, 0.6122, 0.1262], ["W", 0.5875, 0.4451, 0.0594], ["S", 0.2541, 0.1116, 0.9917], ["S", 0.2546, 0.1123, 0.1262], ["W", 0.7543, 0.7798, 0.0591], ["S", 0.4213, 0.4458, 0.9919], ["S", 0.42, 0.4453, 0.1256], ["W", 0.9216, 0.1126, 0.0592], ["S", 0.588, 0.7792, 0.9915], ["S", 0.5879, 0.7796, 0.1262], ["W", 0.7547, 0.2792, 0.0593], ["S", 0.4203, 0.9448, 0.9921], ["S", 0.4213, 0.9459, 0.1263], ["W", 0.922, 0.6129, 0.0594], ["S", 0.5881, 0.2797, 0.9921], ["S", 0.588, 0.2783, 0.1265], ["W", 0.0876, 0.9452, 0.0592], ["S", 0.7543, 0.6122, 0.9924], ["S", 0.7553, 0.6134, 0.1259], ["W", 0.0884, 0.4456, 0.0591], ["S", 0.7543, 0.1113, 0.9921], ["S", 0.7544, 0.1123, 0.1262], ["Be", 0.8502, 0.0654, 0.6608], ["O", 0.8207, 0.4158, 0.2582], ["O", 0.6352, 0.301, 0.803], ["Be", 0.74, 0.8566, 0.3455], ["O", 0.5766, 0.8808, 0.5486], ["Be", 0.7714, 0.5589, 0.6991], ["O", 0.9611, 0.6301, 0.4477], ["Be", 0.0757, 0.0789, 0.655], ["Be", 0.3412, 0.8414, 0.6511], ["Be", 0.2053, 0.4479, 0.8284], ["Be", 0.4821, 0.697, 0.3061], ["O", 0.3994, 0.3504, 0.5988], ["O", 0.1838, 0.7806, 0.6288], ["Be", 0.4585, 0.1925, 0.8297], ["Be", 0.5606, 0.9366, 0.4453], ["Be", 0.8274, 0.805, 0.4426], ["Be", 0.0485, 0.6491, 0.6692], ["O", 0.1542, 0.4473, 0.326], ["O", 0.8314, 0.8275, 0.7142], ["O", 0.3746, 0.3683, 0.4953], ["O", 0.3234, 0.0988, 0.2787], ["O", 0.2786, 0.9229, 0.364], ["Be", 0.0652, 0.6482, 0.4003], ["O", 0.5299, 0.1194, 0.872], ["O", 0.6097, 0.5571, 0.5675], ["Be", 0.9603, 0.4441, 0.8216], ["O", 0.2292, 0.4532, 0.7039], ["Be", 0.4242, 0.6447, 0.7959], ["O", 0.8842, 0.0861, 0.7264], ["Be", 0.1796, 0.9821, 0.5254], ["Be", 0.3657, 0.2441, 0.5401], ["O", 0.9039, 0.7875, 0.8678], ["O", 0.3676, 0.5199, 0.8367], ["Be", 0.765, 0.2668, 0.2902], ["O", 0.2175, 0.0095, 0.4595], ["O", 0.6114, 0.7551, 0.6405], ["Be", 0.5704, 0.1669, 0.4685], ["Be", 0.2592, 0.3362, 0.7336], ["Be", 0.6477, 0.2992, 0.5471], ["O", 0.8747, 0.3281, 0.3459], ["O", 0.1613, 0.4148, 0.4855], ["O", 0.1052, 0.613, 0.7299], ["Be", 0.5007, 0.1491, 0.6429], ["Be", 0.2188, 0.497, 0.545], ["Be", 0.6643, 0.2879, 0.7384], ["O", 0.6196, 0.8443, 0.3086], ["Be", 0.9749, 0.704, 0.8369], ["Be", 0.6225, 0.3447, 0.3716], ["O", 0.7398, 0.1036, 0.8099], ["O", 0.4724, 0.7743, 0.4513], ["O", 0.3836, 0.5863, 0.5425], ["O", 0.0824, 0.9482, 0.6719], ["O", 0.7638, 0.8778, 0.8036], ["O", 0.71, 0.0324, 0.635], ["O", 0.5852, 0.4546, 0.2411], ["Be", 0.5487, 0.5183, 0.7362], ["Be", 0.8627, 0.479, 0.4739], ["Be", 0.8971, 0.496, 0.316], ["Be", 0.0115, 0.2884, 0.4665], ["Be", 0.4518, 0.4759, 0.3773], ["O", 0.044, 0.9971, 0.7962], ["Be", 0.8517, 0.1496, 0.8614], ["Be", 0.9475, 0.4538, 0.7155], ["O", 0.2353, 0.1104, 0.5657], ["O", 0.7533, 0.7479, 0.384], ["O", 0.0469, 0.6156, 0.3361], ["O", 0.1189, 0.521, 0.8353], ["Be", 0.0323, 0.1152, 0.3494], ["Be", 0.3225, 0.9755, 0.4276], ["Be", 0.4759, 0.1125, 0.2915], ["O", 0.936, 0.3911, 0.4559], ["Be", 0.7148, 0.7345, 0.7618], ["O", 0.6177, 0.5202, 0.6705], ["O", 0.6763, 0.2837, 0.422], ["O", 0.5727, 0.9129, 0.7297], ["O", 0.3496, 0.1153, 0.665], ["Be", 0.2322, 0.0195, 0.3348], ["Be", 0.7713, 0.1169, 0.5013], ["O", 0.4736, 0.9895, 0.6218], ["Be", 0.9, 0.9574, 0.7525], ["O", 0.0345, 0.2082, 0.295], ["Be", 0.1351, 0.7275, 0.5671], ["O", 0.3353, 0.0807, 0.7896], ["O", 0.9508, 0.0926, 0.8662], ["Be", 0.6272, 0.6316, 0.6267], ["O", 0.7038, 0.5831, 0.7698], ["Be", 0.6826, 0.4127, 0.2782], ["Be", 0.2215, 0.9453, 0.6666], ["Be", 0.1817, 0.5934, 0.3422], ["Be", 0.5582, 0.4065, 0.6191], ["Be", 0.9426, 0.8136, 0.6824], ["O", 0.3529, 0.7155, 0.3391], ["O", 0.4438, 0.6185, 0.2442], ["O", 0.4967, 0.3674, 0.3964], ["O", 0.9274, 0.186, 0.5178], ["O", 0.5724, 0.1488, 0.7074], ["Be", 0.3967, 0.8317, 0.7391], ["Be", 0.3677, 0.3803, 0.817], ["Be", 0.5256, 0.7517, 0.6956], ["Be", 0.0453, 0.4652, 0.5961], ["O", 0.119, 0.3682, 0.5934], ["O", 0.5998, 0.2522, 0.3094], ["Be", 0.3929, 0.0735, 0.7285], ["O", 0.3175, 0.3536, 0.2742], ["Be", 0.7545, 0.4783, 0.7914], ["Be", 0.3033, 0.4392, 0.4637], ["Be", 0.0995, 0.0136, 0.4252], ["Be", 0.6767, 0.2031, 0.8394], ["Be", 0.9656, 0.7335, 0.4932], ["Be", 0.4674, 0.328, 0.4588], ["O", 0.4097, 0.2935, 0.8601], ["O", 0.365, 0.5217, 0.4106], ["Be", 0.3651, 0.8645, 0.3316], ["Be", 0.7303, 0.5787, 0.5278], ["Be", 0.6159, 0.9757, 0.2874], ["O", 0.9291, 0.3448, 0.7646], ["O", 0.4723, 0.0132, 0.445], ["O", 0.474, 0.9723, 0.2896], ["Be", 0.1024, 0.5208, 0.4716], ["Be", 0.0051, 0.204, 0.5731], ["O", 0.8176, 0.7194, 0.4967], ["O", 0.3443, 0.7284, 0.7897], ["O", 0.596, 0.2893, 0.6096], ["O", 0.946, 0.963, 0.4439], ["Be", 0.299, 0.2035, 0.6296], ["O", 0.661, 0.1542, 0.5284], ["O", 0.7858, 0.4337, 0.7224], ["Be", 0.6873, 0.9571, 0.7786], ["O", 0.3683, 0.7246, 0.6795], ["O", 0.006, 0.2168, 0.4046], ["Be", 0.1784, 0.3469, 0.291], ["O", 0.4129, 0.3819, 0.7528], ["O", 0.0908, 0.817, 0.5331], ["Be", 0.1753, 0.6735, 0.7975], ["Be", 0.015, 0.3202, 0.3501], ["Be", 0.182, 0.3582, 0.6525], ["O", 0.8663, 0.0055, 0.3435], ["O", 0.1778, 0.2947, 0.8022], ["Be", 0.6453, 0.8811, 0.6053], ["Be", 0.4428, 0.48, 0.5521], ["O", 0.9644, 0.0884, 0.6183], ["O", 0.1381, 0.0658, 0.3621], ["O", 0.1191, 0.5781, 0.5451], ["Be", 0.579, 0.0195, 0.5705], ["Be", 0.2324, 0.594, 0.7075], ["Be", 0.8211, 0.3102, 0.4072], ["Be", 0.6894, 0.6074, 0.3517], ["Be", 0.5937, 0.0249, 0.679], ["O", 0.1887, 0.6262, 0.4222], ["Be", 0.4764, 0.7408, 0.5153], ["O", 0.1943, 0.2286, 0.6726], ["Be", 0.8726, 0.106, 0.2944], ["O", 0.7492, 0.1171, 0.2726], ["O", 0.7624, 0.4563, 0.5229], ["Be", 0.0782, 0.1451, 0.8225], ["O", 0.7298, 0.032, 0.4439], ["Be", 0.8639, 0.1915, 0.7619], ["O", 0.3204, 0.9102, 0.7127], ["Be", 0.1784, 0.9533, 0.7986], ["Be", 0.8768, 0.0528, 0.4198], ["O", 0.8395, 0.2858, 0.8748], ["O", 0.1265, 0.7955, 0.8152], ["Be", 0.9054, 0.928, 0.8433], ["Be", 0.3547, 0.664, 0.4099], ["O", 0.5395, 0.6659, 0.748], ["Be", 0.4722, 0.4947, 0.2668], ["O", 0.5378, 0.5742, 0.3275], ["O", 0.9151, 0.6687, 0.6709], ["O", 0.7422, 0.5013, 0.341], ["O", 0.9858, 0.4825, 0.6482], ["O", 0.4968, 0.242, 0.5033], ["O", 0.8903, 0.5413, 0.8295], ["H", 0.2843, 0.0553, 0.2423], ["H", 0.3171, 0.2646, 0.2725], ["H", 0.6335, 0.5039, 0.207], ["H", 0.3641, 0.602, 0.2217], ["H", 0.4778, 0.0193, 0.8773], ["H", 0.4577, 0.3436, 0.8941], ["H", 0.8135, 0.7195, 0.8831], ["H", 0.8585, 0.3375, 0.9103]]}, "definitions": "The barrier for holes is the channel's valence edge less the insulator's, and that for electrons is the insulator's conduction edge less the channel's. By our own rule, the glass's valence edge passes over one filled level for every 20 anions, which in oxides usually puts it 0.2 to 0.7 eV under the highest, and with nitrogen can put it further. Its conduction edge passes over up to as many empty levels that are spread over fewer than ten atoms.", "run_times": ["r²SCAN and HSE06 on the channel in our DFT code, 2 runs (3 to 12 atoms): 22 to 28 s each on 16 vCPUs (AMD EPYC, Intel Xeon).", "melt, quench and vibrations of the glass with PET-MAD, 6 runs (152 atoms): 3,662 to 5,825 s each on 4 vCPUs (AMD EPYC).", "r²SCAN relaxation of the glass in our DFT code, 6 runs (152 atoms): 61 to 230 s each on 16 vCPUs (AMD EPYC, Intel Xeon).", "levels of the glass in our DFT code, once with HSE06 and twice with dielectric-dependent PBE0, 6 runs (152 atoms): 126 to 235 s each on 16 vCPUs (AMD EPYC, Intel Xeon).", "melt and quench of the film with PET-MAD, 16 runs (180 atoms): 1,250 to 4,261 s each on 4 vCPUs (AMD EPYC, Intel Xeon).", "relaxation of the sheet on the film with PET-MAD and D3, 16 runs (216 atoms): 903 to 1,410 s each on 4 vCPUs (AMD EPYC).", "r²SCAN+rVV10 relaxation of the stack in our DFT code, 16 runs (216 atoms): 51 to 96 s each on 16 vCPUs (AMD EPYC, Intel Xeon)."]}